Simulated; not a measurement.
{"reaction": "V(nPr)4 → VH(nPr)3 + propene", "what": "β-Hydride elimination from nPr in tetrapropylvanadium, in the gas", "ligands": {"nPr": "propyl"}, "about": "Each species is calculated as one uncharged molecule in vacuum, in its lowest form found, whatever its form in a real solid, liquid or vapour. Molecules are chosen to fill series, and some have never been made.", "series": ["β-Hydride elimination from nPr in M(nPr)4, in the gas", "β-Hydride elimination from X in VX4, in the gas"], "method": {"program": "The DFT code, in Gaussian basis sets, with all electrons and scalar relativity (X2C).", "structures": "Shapes, conformers and spins were searched with the learned potential OrbMol-v2. The lowest few of each spin were then relaxed in PBE0-D3(BJ), which also gave the harmonic vibrations. That used x2c-TZVPPall on C and H, and the energies' basis on other atoms.", "energies": "Single points on those structures, each with a search for lower electronic states, in x2c-TZVPPall (quadruple zeta from K on) with added diffuse functions, and with no counterpoise correction. Open shells are unrestricted, and so is a singlet where that lowers it. Each species has the spin that is lowest in ωB97M-V, which is the main method. ωB97M(2) is a double hybrid. Its second-order term can fail badly for a partly filled d shell, above all in the first row.", "thermal_terms": "An ideal gas at 1 bar, of rigid rotors with PBE0-D3(BJ)'s unscaled harmonic vibrations. The entropy of modes under about 100 cm⁻¹ is damped by Grimme's formula. Only one conformer counts, so entropies and free energies of floppy molecules are rough. All the methods share these terms, and the spin–orbit shift.", "charges_and_bond_orders": "Intrinsic charges and spin populations come from the DFT code's own form of intrinsic atomic orbitals, and bond orders are Wiberg–Mayer indices in similar orbitals.", "spin_orbit_coupling": "Only degenerate radicals' first-order lowering is counted, from their PBE0 orbitals, or for a free atom from the DFT code's built-in PBE atom."}, "check_against_measurements": "This kind of step is unchecked, as the check had no such case. On 16 measured enthalpies of reductive elimination (of H2, CH4, SiH4 or a halogen, mostly from groups 13 and 14), ωB97M-V is off by a mean of 11 kJ/mol (3.7%), and passes the marks that were set beforehand.", "check_of_the_search": "Of 139 random reactions that were searched again, with 2.5 times the effort and other random starts, 0 of 263 species and 2 of 32 saddles came out over 4 kJ/mol lower. The largest fall in a barrier was 41 kJ/mol (13%). The reaction enthalpies moved by a mean of 0.1 kJ/mol (0.04%). That leaves out 1 whose repeat hadn't ended.", "products_less_reactants": {"enthalpy_at_298_K_kJ_per_mol": {"ωB97M-V": 120.3, "PBE0-D3(BJ)": 135.3, "r²SCAN-D4": 128.6, "ωB97M(2)": 125.9}, "agreement": "The 4 values agree on its sign. They span 15 kJ/mol, or 13% of ωB97M-V's.", "its_parts_kJ_per_mol": {"ωB97M-V electronic energy": 136.4, "spin–orbit shift": 0.0, "PBE0-D3(BJ) zero-point energy": -16.4, "heating to 298 K": 0.2}, "PBE0-D3(BJ)_entropy_at_298_K_J_per_mol_K": 184, "ωB97M-V_Gibbs_energy_at_1_bar_kJ_per_mol": {"298 K": 65, "500 K": 25, "700 K": -15}, "D3(BJ)_dispersion's_part_of_PBE0's_value_kJ_per_mol": 15.6}, "barrier": {"path": "One step, in the reactant's spin, in which a hydrogen moves from the ligand's β carbon to the centre, through a four-membered ring. No other mechanism was searched, and one may be faster.", "no_result": "The learned potential OrbMol-v2 found a saddle point, but neither PBE0-D3(BJ) nor ωB97M-V gave one from it that joins these reactants and products. That doesn't show that there is none."}, "species": [{"species": "V(nPr)4", "name": "tetrapropylvanadium", "formula": "C12H28V", "spin": "doublet", "⟨S²⟩_in_ωB97M-V": 0.769, "starts_relaxed": {"by the learned potential": 56, "by DFT, until clearly higher": 2}, "in_PBE0-D3(BJ)": {"bonds_to_the_centre": [{"ligand": "nPr", "count": 4, "distances_Å": {"V–C": 2.01}, "bond_order": 0.86, "relaxed_force_constant_N_per_m": 190, "ligand's_intrinsic_charge_e": -0.32}], "angles_degrees": {"C–V–C": [105, 111, 112]}, "centre's_charge_e": {"intrinsic": 1.29, "Bader": 1.7}, "centre's_intrinsic_spin_population": 1.18, "dipole_moment_D": 0.0, "highest_filled_level_eV": -6.05, "orbital_gap_eV": 4.31, "zero_point_energy_kJ_per_mol": 964.4, "entropy_at_298_K_J_per_mol_K": 634, "strongest_harmonic_infrared_bands_[cm⁻¹,km/mol]": [[491, 63], [590, 127], [3037, 234], [3063, 84], [3113, 295]], "atoms_Å": "V 0.000 0.000 0.000; C -2.821 -1.385 3.078; C -1.547 -0.824 2.460; C -1.502 -0.944 0.946; H -2.819 -1.289 4.166; H -3.700 -0.861 2.695; H -2.937 -2.443 2.833; H -1.444 0.227 2.754; H -0.683 -1.340 2.891; H -1.553 -1.992 0.622; H -2.363 -0.430 0.483; C 0.552 0.314 -4.356; C 0.830 0.488 -2.869; C -0.332 0.078 -1.981; H 0.331 -0.731 -4.589; H 1.404 0.622 -4.966; H -0.313 0.907 -4.661; H 1.723 -0.091 -2.605; H 1.086 1.535 -2.672; H -1.230 0.676 -2.188; H -0.610 -0.977 -2.156; C 3.166 -3.055 0.042; C 1.797 -2.424 -0.180; C 1.653 -1.051 0.452; H 3.955 -2.428 -0.380; H 3.236 -4.042 -0.422; H 3.372 -3.168 1.109; H 1.026 -3.092 0.219; H 1.608 -2.359 -1.258; H 2.418 -0.354 0.065; H 1.789 -1.090 1.541; C -0.902 4.127 1.229; C -1.084 2.761 0.580; C 0.180 1.917 0.580; H -0.593 4.024 2.271; H -0.129 4.701 0.713; H -1.826 4.711 1.207; H -1.431 2.896 -0.449; H -1.888 2.227 1.099; H 0.991 2.403 0.022; H 0.553 1.763 1.609"}}, {"species": "VH(nPr)3", "name": "hydridotripropylvanadium", "formula": "C9H22V", "spin": "doublet", "⟨S²⟩_in_ωB97M-V": 0.771, "starts_relaxed": {"by the learned potential": 48, "by DFT, until clearly higher": 2}, "in_PBE0-D3(BJ)": {"bonds_to_the_centre": [{"ligand": "H", "count": 1, "distances_Å": {"V–H": 1.666}, "bond_order": 0.86, "relaxed_force_constant_N_per_m": 173, "ligand's_intrinsic_charge_e": -0.33}, {"ligand": "nPr", "count": 1, "distances_Å": {"V–C": 2.008}, "bond_order": 0.88, "relaxed_force_constant_N_per_m": 199, "ligand's_intrinsic_charge_e": -0.32}, {"ligand": "nPr", "count": 2, "distances_Å": {"V–C": 1.985}, "bond_order": 0.88, "relaxed_force_constant_N_per_m": 190, "ligand's_intrinsic_charge_e": -0.28}], "angles_degrees": {"C–V–C": [99, 112, 113], "C–V–H": [110, 111, 113]}, "centre's_charge_e": {"intrinsic": 1.21, "Bader": 1.67}, "centre's_intrinsic_spin_population": 1.21, "dipole_moment_D": 1.26, "highest_filled_level_eV": -6.35, "orbital_gap_eV": 4.4, "zero_point_energy_kJ_per_mol": 738.7, "entropy_at_298_K_J_per_mol_K": 553, "strongest_harmonic_infrared_bands_[cm⁻¹,km/mol]": [[555, 105], [614, 68], [1739, 374], [3038, 131], [3115, 212]], "atoms_Å": "V 0.000 0.000 0.000; H -0.649 -1.520 0.207; C -3.163 2.379 -1.919; C -2.023 1.383 -1.753; C -1.473 1.323 -0.337; H -2.837 3.389 -1.658; H -3.534 2.400 -2.946; H -3.999 2.124 -1.264; H -1.218 1.644 -2.449; H -2.372 0.390 -2.057; H -1.064 2.295 -0.020; H -2.263 1.064 0.386; C 2.663 1.204 -3.272; C 1.966 1.304 -1.922; C 1.333 0.003 -1.470; H 1.957 0.918 -4.055; H 3.451 0.447 -3.248; H 3.118 2.155 -3.561; H 1.206 2.092 -1.971; H 2.686 1.630 -1.165; H 2.071 -0.793 -1.313; H 0.605 -0.375 -2.218; C 2.862 -0.176 3.269; C 2.320 -0.393 1.862; C 1.183 0.541 1.499; H 2.082 -0.343 4.016; H 3.688 -0.856 3.489; H 3.224 0.847 3.393; H 3.129 -0.261 1.137; H 1.994 -1.434 1.763; H 1.491 1.591 1.446; H 0.359 0.477 2.243"}}, {"species": "propene", "name": "propene", "formula": "C3H6", "smiles": "C=CC", "spin": "singlet"}], "run_times": ["search over shapes, conformers and spins, with the learned potential OrbMol-v2, 3 runs (9 to 41 atoms): 18 to 600 s each on 4 vCPUs (AMD EPYC).", "PBE0-D3(BJ) relaxations and vibrations, in the DFT code, 2 runs (32 to 41 atoms): 731 to 960 s each on 16 vCPUs (AMD EPYC).", "single points in four functionals, with PBE0's charges and bond orders, in the DFT code, 2 runs (32 to 41 atoms): 331 to 633 s each on 16 vCPUs (AMD EPYC).", "PBE0-D3(BJ) relaxations and vibrations, in the DFT code (9 atoms): 12 s on 4 vCPUs (AMD EPYC).", "single points in four functionals, with PBE0's charges and bond orders, in the DFT code (9 atoms): 27 s on 4 vCPUs (AMD EPYC).", "search for the saddle point, with the learned potential OrbMol-v2 (41 atoms): 3,246 s on 4 vCPUs (AMD EPYC).", "PBE0-D3(BJ) saddle search and vibrations, in the DFT code (41 atoms): 4,117 s on 16 vCPUs (AMD EPYC).", "ωB97M-V saddle search, relaxations and vibrations, in the DFT code (41 atoms): 3,650 s on 32 vCPUs (AMD EPYC)."]}